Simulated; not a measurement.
{"formula": "C10H16O4S2", "space_group": "P-1", "property": "spin–orbit splittings at the band edges", "method": {"name": "r²SCAN with spin–orbit coupling", "program": "dft", "known_error": "In our tests on 11 semiconductors with no atom heavier than tellurium, r²SCAN's split-off energies were typically 5% under the measured ones (in Carrier and Wei, arXiv:cond-mat/0403409), while its gaps are usually too narrow, and its spin splittings have had only one test against measurement (Sakano et al., arXiv:1205.3005)."}, "notes": ["The bands, and so the gap, were made self-consistent with spin–orbit coupling, with no atom moved.", "The crystal has an inversion, which with time reversal keeps every level twofold, so no band's spins are split.", "Coordinates of k are in the reciprocal axes of the conventional cell.", "The remaining notes are on the crystal's structure and ground state.", "In a crystal of molecules, the gap in r²SCAN+rVV10 was typically 35 to 45% narrower than by G₀W₀ in our tests."], "structure": {"cell": {"a": 5.231, "b": 6.671, "c": 8.869, "alpha": 72.28, "beta": 74.31, "gamma": 84.94}, "sites": [["C", "2i", 0.1317, 0.4504, 0.2368], ["C", "2i", 0.168, 0.5482, 0.6954], ["C", "2i", 0.1623, 0.8939, 0.1501], ["C", "2i", 0.2687, 0.7517, 0.5666], ["C", "2i", 0.2992, 0.8829, 0.2807], ["H", "2i", 0.0529, 0.1008, 0.8047], ["H", "2i", 0.1942, 0.3186, 0.1858], ["H", "2i", 0.2324, 0.4332, 0.3331], ["H", "2i", 0.2098, 0.8885, 0.6116], ["H", "2i", 0.2284, 0.4173, 0.6431], ["H", "2i", 0.2308, 0.0333, 0.0472], ["H", "2i", 0.2646, 0.525, 0.7946], ["H", "2i", 0.4844, 0.7529, 0.5221], ["O", "2i", 0.1545, 0.7769, 0.4293], ["O", "2i", 0.4844, 0.043, 0.7439], ["S", "2i", 0.2636, 0.6752, 0.0643]], "relaxed_in": "r²SCAN+rVV10", "starting_structure": "a measured one from the Crystallography Open Database"}, "values": {"r²SCAN_gap_without_the_coupling_eV": 3.73, "r²SCAN_gap_with_the_coupling_eV": 3.73, "valence_top_at": "zone-boundary point k = (0, 0.5, 0.5)", "conduction_bottom_at": "zone-boundary point k = (0.5, 0, 0.5)", "valence_spin_splitting_meV": 0, "valence_spin_splitting_coefficient_α_eV_Å": 0, "conduction_spin_splitting_meV": 0, "conduction_spin_splitting_coefficient_α_eV_Å": 0}, "ground_state": {"method": "r²SCAN+rVV10", "program": "dft", "energy_above_hull_meV_per_atom": 146, "magnetic_order": "none"}, "notes_on_the_results": {"notes": ["Without the coupling, neither edge is a threefold level that lies clear of the other bands, so no split-off energy is given.", "The remaining notes are on the crystal's structure and ground state.", "Its volume ends 6% smaller than in the measured structure from which it began. The calculation leaves out thermal and zero-point expansion."]}, "run_times": {"this_property": ["r²SCAN single point, 2 runs (32 atoms): 4 s (36 k-points) and 12 s (160 k-points) on 16 vCPUs (AMD EPYC).", "r²SCAN single point with band energies, 3 runs (32 atoms, 36 k-points): from 6 s (bands at 15 k-points) to 10 s (bands at 134 k-points) on 16 vCPUs (AMD EPYC), summing to 23 s.", "r²SCAN+SOC single point with band energies (32 atoms, 36 k-points, with a search for the band edges over many further k-points): 13 s on 16 vCPUs (AMD EPYC).", "Together these used 14 vCPU-minutes."]}}